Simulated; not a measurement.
{"formula": "BaCaPdO3", "space_group": "C2/m", "property": "band gap under pressure", "method": {"name": "r²SCAN, from cells of slightly less and more volume with the shape and atoms relaxed, at 0 K", "program": "dft", "known_error": "In our tests of r²SCAN on nine mostly stiff crystals without moments, the gap's dE/d ln V was on average 1.0 eV from the measured one and its dE/dP 7 meV per GPa, though a soft crystal's error per GPa can be many times that."}, "caution": "Some of these results are doubtful; see the notes after them.", "values": {"gap_slope_with_pressure_meV_per_GPa": -4.8, "gap_slope_with_log_volume_eV": 0.49, "least_direct_gap_slope_with_log_volume_eV": -1.16, "hydrostatic_bulk_modulus_GPa": 102}, "structure": {"cell": {"a": 13.2, "b": 3.978, "c": 7.231, "beta": 105.56}, "sites": [["Ba", "4i", 0.1445, 0, 0.0769], ["Ca", "4i", 0.1488, 0, 0.5691], ["Pd", "4i", 0.4978, 0, 0.7292], ["O", "4i", 0, 0, 0.2966], ["O", "4i", 0.3356, 0, 0.6475], ["O", "4i", 0.3425, 0, 0.1942]], "relaxed_in": "r²SCAN", "starting_structure": "a calculated one from the Alexandria database"}, "ground_state": {"method": "r²SCAN", "program": "dft", "energy_above_hull_meV_per_atom": 50, "band_gap_eV": 0.7, "magnetic_order": "none"}, "notes_on_the_results": {"notes": ["With 2% less and more volume (steps of 0.02 in ln V), and the shape and atoms relaxed, the pressure changes by +2.14 and −1.95 GPa, which is a bulk modulus of 102 GPa. Each 1% of volume changes a by 0.28%, b by 0.21% and c by 0.54%, and the angles too.", "The r²SCAN gap changes by −9 meV when squeezed and by +11 meV when stretched, so dE/d ln V is 0.49 eV and dE/dP is −4.8 meV per GPa.", "The least direct gap changes by +23 meV when squeezed and by −23 meV when stretched, so its dE/d ln V is −1.16 eV and its dE/dP is 11.4 meV per GPa.", "A slope of under 1 eV in the volume is within the method's error, so even its sign is unsure.", "The remaining notes are on the crystal's structure and ground state.", "In our tests on compounds of Rh, Ir, Pd, Pt or Au with oxygen or a halogen, so narrow a gap in r²SCAN was typically 45 to 65% narrower than HSE06's, which may itself be too wide."]}, "run_times": {"this_property": ["r²SCAN relaxation in a fixed cell, 7 runs (12 atoms, 225 k-points): from 11 s (2 steps) to 19 s (5 steps) on 16 vCPUs (AMD EPYC), summing to 1.7 min.", "r²SCAN single point with band energies, 3 runs (12 atoms, 128 k-points, bands at 64 k-points): 10 to 12 s each on 16 vCPUs (AMD EPYC), summing to 33 s.", "Together these used 37 vCPU-minutes."]}}